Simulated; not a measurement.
{"material": "Nb₂AlC on GaAs(001)", "family": "metallic compounds on III–V and II–VI semiconductors", "design": {"semiconductor": "GaAs", "face": "(001)", "contact": "Nb2AlC"}, "name": "Nb₂AlC on GaAs(001)", "semiconductor": "GaAs", "semiconductor_face": "(001)", "contact": "Nb2AlC", "contact_structure": "MAX phase", "contact_space_group": "P6_3/mmc", "spin": "none, so any magnetic order is left out", "terminating_element": null, "segregated_element": null, "method": "Periodic cells of alternating semiconductor and contact, each with two interfaces and its own orientation of the contact, which takes the strain. The learned potential PET-MAD chose each cell's endings and arrangement. Our DFT code then relaxed all but the semiconductor's middle in r²SCAN (PAW, 480 eV). A barrier joins r²SCAN's Fermi level to the bulk's HSE06 band edges through the electrostatic potential in that middle, with spin–orbit coupling in the valence edge. It and the interface energy are means of the cell's two interfaces. The interface energy is against the bulk semiconductor and the strained contact, whose strain energy is the learned potential's, at the chemical potentials given, which are in the middle of any range that is left free, and against the pure element for any added atoms. That with no reservoir has each cell at the potentials that favour it least, of those that the two crystals allow. A relaxation has settled once its forces are under 0.12 eV/Å and the next step promises under 0.03 eV, or once they are under 0.35 eV/Å and two steps have gained under 0.03 eV.", "check_against_measurements": {"summary": "This method failed its comparison with measurements on such contacts. Against 47 published barriers of cleanly laid contacts on III–V crystals, nearly all pure metals and two on an antimony-covered face, it was 0.30 eV off (root mean square), and 0.19 eV too low on average. The difference between two contacts on one crystal was 0.22 eV off, which is worse than the 0.17 eV of predicting none, though the difference between two semiconductors under one metal did beat that. These compounds, the ordered alloys and interface energies are unchecked. So these values are this method's, and aren't known to be a real contact's.", "properties": {}}, "notes": ["arsenic's chemical potential is against its layers as r²SCAN relaxed them, which lie much further apart than in grey arsenic", "every interface is clean and at 0 K; the search lets the outer 3 to 4 Å of each crystal mix, which for a reactive metal can take up most or all of the contact, as that may be only 11 Å thick", "the search is short and can miss the lowest arrangement, and the barriers have no image lowering or band bending", "the k-mesh is shifted to leave out the zone's centre, so states at a band's very edge aren't sampled; a negative barrier means that the Fermi level lies in the band, and its size is rough", "VASP supplied the band edges' small steps from the k-mesh to the true extrema, and the spin–orbit shift"], "caution": "Some of these results are doubtful; see the notes after them.", "electron_barrier_eV": 0.51, "hole_barrier_eV": 0.71, "hse06_band_gap_eV": 1.23, "interface_energy_J_per_m2": 0.64, "interface_energy_with_no_reservoir_J_per_m2": 1.67, "values_are": "means over the cells", "cells_without_a_result": 0, "barrier_standard_error_eV": 0.17, "barrier_standard_error_is": "from these cells' scatter", "chemical_potentials_against_the_elements_eV": {"Ga": -0.45, "As": -0.45, "Nb": -0.42, "Al": -0.83, "C": -0.83}, "cells": [{"contact_face": "(0001)", "contact_strains_percent": [5.4, 1.5], "area_angstrom2": 80.4, "formula": "C36Al27As45Ga41Nb72", "electron_barrier_eV": 0.34, "hole_barrier_eV": 0.88, "interface_energy_J_per_m2": 0.49, "rough_electron_barriers_at_the_semiconductors_upper_and_lower_faces_from_the_field_in_its_middle_eV": [0.43, 0.26], "k_mesh": [6, 2, 1], "largest_force_eV_per_angstrom": 0.108, "relaxation_settled": true, "thickest_mixed_layer_angstrom": 0.0, "contact_atoms": 135, "contact_atoms_over_3.6_angstrom_from_the_semiconductors": 107, "structure_from_the_learned_potential": {"lattice_angstrom": [[4.01, 4.01, 0.0], [-12.029, 8.019, 0.0], [-4.505, 0.757, 49.279]], "species": ["Nb", "Nb", "Nb", "Nb", "Nb", "Nb", "Nb", "Nb", "Nb", "C", "C", "C", "C", "C", "C", "C", "C", "C", "Nb", "Nb", "Nb", "Nb", "Nb", "Nb", "Nb", "Nb", "Nb", "As", "As", "As", "As", "As", "Ga", "Ga", "Ga", "Ga", "Ga", "Ga", "As", "As", "As", "As", "As", "Ga", "Ga", "Ga", "Ga", "Ga", "As", "As", "As", "As", "As", "Ga", "Ga", "Ga", "Ga", "Ga", "As", "As", "As", "As", "As", "Ga", "Ga", "Ga", "Ga", "Ga", "As", "As", "As", "As", "As", "Ga", "Ga", "Ga", "Ga", "Ga", "As", "As", "As", "As", "As", "Ga", "Ga", "Ga", "Ga", "Ga", "As", "As", "As", "As", "As", "Ga", "Ga", "Ga", "Ga", "Ga", "As", "As", "As", "As", "As", "Ga", "Ga", "Ga", "Ga", "Ga", "As", "As", "As", "As", "As", "Nb", "Nb", "Nb", "Nb", "Nb", "Nb", "Nb", "Nb", "Nb", "C", "C", "C", "C", "C", "C", "C", "C", "C", "Nb", "Nb", "Nb", "Nb", "Nb", "Nb", "Nb", "Nb", "Nb", "Al", "Al", "Al", "Al", "Al", "Al", "Al", "Al", "Al", "Nb", "Nb", "Nb", "Nb", "Nb", "Nb", "Nb", "Nb", "Nb", "C", "C", "C", "C", "C", "C", "C", "C", "C", "Nb", "Nb", "Nb", "Nb", "Nb", "Nb", "Nb", "Nb", "Nb", "Al", "Al", "Al", "Al", "Al", "Al", "Al", "Al", "Al", "Nb", "Nb", "Nb", "Nb", "Nb", "Nb", "Nb", "Nb", "Nb", "C", "C", "C", "C", "C", "C", "C", "C", "C", "Nb", "Nb", "Nb", "Nb", "Nb", "Nb", "Nb", "Nb", "Nb", "Al", "Al", "Al", "Al", "Al", "Al", "Al", "Al", "Al"], "cartesian_positions_angstrom": [[-5.858, 4.27, -15.684], [-2.734, 5.116, -15.657], [-5.003, 7.394, -15.65], [0.357, 6.002, -15.637], [-8.119, 6.471, -15.636], [-7.248, 9.557, -15.625], [-0.564, 2.869, -15.621], [2.548, 3.78, -15.609], [-10.344, 8.668, -15.607], [-4.528, 5.602, -14.533], [-1.42, 6.471, -14.479], [-3.642, 8.731, -14.46], [-9.014, 9.993, -14.43], [-0.138, 1.103, -14.428], [-9.905, 6.876, -14.427], [-2.349, 3.328, -14.421], [0.771, 4.216, -14.415], [-6.784, 7.761, -14.418], [-3.219, 6.924, -13.392], [-7.686, 11.341, -13.276], [-4.138, 3.826, -13.28], [1.211, 2.405, -13.261], [-5.468, 9.149, -13.26], [-0.956, 4.65, -13.255], [-6.281, 5.975, -13.258], [-1.898, 1.574, -13.201], [-8.53, 8.192, -13.195], [-0.471, 2.872, -11.345], [-4.052, 5.703, -11.326], [-7.47, 9.605, -11.309], [-8.053, 6.188, -11.312], [-0.038, 6.173, -11.294], [2.624, 3.424, -11.108], [-10.463, 8.751, -11.114], [-6.009, 5.957, -9.912], [-2.065, 5.99, -9.858], [-2.13, 2.071, -9.731], [-5.812, 9.889, -9.59], [2.078, 3.913, -8.684], [-10.057, 8.109, -8.687], [-2.063, 7.998, -8.48], [-5.943, 7.861, -8.389], [-2.064, 4.065, -8.392], [-12.015, 8.038, -7.193], [-8.046, 8.078, -7.15], [0.029, 3.964, -7.144], [-4.068, 4.008, -7.031], [-3.983, 7.992, -6.972], [0.014, 1.982, -5.71], [-8.043, 6.059, -5.693], [-8.02, 10.063, -5.717], [0.018, 5.975, -5.696], [-4.012, 5.988, -5.615], [-6.015, 10.024, -4.253], [-2.005, 6.015, -4.253], [-6.015, 6.015, -4.253], [2.005, 2.005, -4.253], [-2.005, 2.005, -4.253], [-10.024, 8.019, -2.835], [-6.015, 4.01, -2.835], [-6.015, 8.019, -2.835], [2.005, 4.01, -2.835], [-2.005, 4.01, -2.835], [-4.01, 8.019, -1.418], [0.0, 4.01, -1.418], [-4.01, 4.01, -1.418], [-8.019, 8.019, -1.418], [0.0, 0.0, -1.418], [-8.019, 6.015, 0.0], [0.0, 6.015, 0.0], [-4.01, 6.015, 0.0], [-8.019, 10.024, 0.0], [0.0, 2.005, 0.0], [-2.005, 6.015, 1.418], [2.005, 2.005, 1.418], [-2.005, 2.005, 1.418], [-6.015, 6.015, 1.418], [-6.015, 10.024, 1.418], [-2.005, 8.019, 2.835], [2.005, 4.01, 2.835], [-2.005, 4.01, 2.835], [-6.015, 8.019, 2.835], [-10.024, 8.019, 2.835], [0.0, 4.01, 4.253], [-8.019, 8.019, 4.253], [0.0, 0.0, 4.253], [-4.01, 4.01, 4.253], [-4.01, 8.019, 4.253], [-0.002, 6.007, 5.672], [-8.042, 10.029, 5.688], [0.018, 1.999, 5.695], [-4.001, 6.014, 5.674], [-8.021, 6.02, 5.673], [-6.025, 10.047, 7.07], [-6.01, 6.03, 7.073], [-2.006, 1.998, 7.074], [-1.998, 5.995, 7.094], [-10.023, 10.022, 7.155], [-6.008, 4.014, 8.471], [-6.032, 8.051, 8.489], [-2.018, 3.976, 8.525], [1.98, 4.046, 8.553], [-10.0, 7.981, 8.572], [-4.02, 8.022, 9.834], [-8.03, 12.02, 9.92], [-4.033, 4.058, 9.906], [-0.039, 4.029, 9.952], [-7.971, 7.986, 9.972], [-3.967, 6.103, 11.336], [-0.369, 6.047, 11.355], [-7.516, 5.92, 11.365], [-8.136, 9.993, 11.385], [0.217, 2.033, 11.402], [-5.56, 5.479, 13.288], [-0.15, 4.091, 13.303], [-7.797, 7.711, 13.307], [-2.318, 6.257, 13.315], [-4.592, 8.555, 13.321], [-9.962, 9.881, 13.333], [-1.035, 0.993, 13.403], [-3.294, 3.192, 13.399], [-6.853, 10.752, 13.447], [-5.988, 7.208, 14.466], [-2.846, 8.076, 14.466], [-1.478, 2.763, 14.516], [-9.036, 6.322, 14.51], [-3.727, 5.003, 14.505], [1.602, 3.626, 14.527], [-11.305, 8.559, 14.555], [-0.563, 5.869, 14.563], [-8.175, 9.455, 14.588], [-5.067, 3.678, 15.688], [-4.174, 6.762, 15.686], [-6.365, 8.97, 15.705], [-7.282, 5.87, 15.703], [-1.918, 4.552, 15.713], [1.192, 5.424, 15.729], [-9.493, 8.119, 15.733], [-8.633, 11.225, 15.75], [0.289, 2.324, 15.75], [-5.482, 5.454, 17.908], [-2.38, 6.354, 17.903], [-7.691, 7.661, 17.914], [-4.58, 8.551, 17.911], [-9.94, 9.899, 17.928], [-6.806, 10.776, 17.919], [-0.142, 4.128, 17.924], [-1.034, 1.0, 17.933], [-3.27, 3.233, 17.911], [-4.157, 6.772, 20.112], [-5.051, 3.656, 20.107], [-6.38, 8.997, 20.107], [-7.273, 5.879, 20.11], [-8.61, 11.227, 20.104], [-9.499, 8.105, 20.104], [1.187, 5.441, 20.107], [0.298, 2.32, 20.107], [-1.934, 4.55, 20.105], [-5.942, 7.214, 21.304], [-2.824, 8.106, 21.304], [-8.167, 9.442, 21.297], [-9.059, 6.323, 21.3], [1.634, 3.653, 21.297], [-11.286, 8.552, 21.296], [-0.599, 5.881, 21.3], [-1.488, 2.764, 21.298], [-3.716, 4.987, 21.302], [-5.497, 5.431, 22.495], [-2.379, 6.322, 22.494], [-7.724, 7.659, 22.492], [-4.606, 8.55, 22.494], [-9.95, 9.887, 22.488], [-6.832, 10.778, 22.489], [-0.151, 4.095, 22.49], [-1.04, 0.976, 22.488], [-3.27, 3.204, 22.492], [-4.179, 6.754, 24.684], [-5.07, 3.632, 24.682], [-6.404, 8.981, 24.684], [-7.297, 5.864, 24.684], [-8.629, 11.206, 24.68], [-9.521, 8.088, 24.682], [1.17, 5.412, 24.679], [0.281, 2.295, 24.679], [-1.95, 4.522, 24.68], [-5.501, 5.427, 26.87], [-2.383, 6.316, 26.867], [-7.725, 7.657, 26.875], [-4.609, 8.548, 26.874], [-9.954, 9.883, 26.869], [-6.834, 10.774, 26.873], [-0.156, 4.088, 26.866], [-1.046, 0.971, 26.866], [-3.275, 3.196, 26.866], [-5.942, 7.216, 28.067], [-2.824, 8.103, 28.062], [-8.168, 9.444, 28.066], [-9.059, 6.325, 28.069], [1.627, 3.649, 28.058], [-11.29, 8.552, 28.06], [-0.601, 5.871, 28.058], [-1.493, 2.754, 28.058], [-3.716, 4.98, 28.059], [-4.155, 6.763, 29.252], [-5.049, 3.642, 29.251], [-6.384, 8.999, 29.265], [-7.273, 5.877, 29.258], [-8.618, 11.229, 29.251], [-9.505, 8.112, 29.256], [1.181, 5.428, 29.252], [0.291, 2.314, 29.25], [-1.934, 4.534, 29.253], [-5.455, 5.423, 31.442], [-2.358, 6.319, 31.45], [-7.711, 7.679, 31.438], [-4.56, 8.548, 31.438], [-9.956, 9.928, 31.441], [-6.828, 10.832, 31.437], [-0.15, 4.103, 31.46], [-1.045, 0.998, 31.449], [-3.262, 3.202, 31.458]]}, "structure_relaxed_in_r2scan": {"lattice_angstrom": [[4.01, 4.01, 0.0], [-12.029, 8.019, 0.0], [-4.503, 0.738, 49.249]], "species": ["Nb", "Nb", "Nb", "Nb", "Nb", "Nb", "Nb", "Nb", "Nb", "C", "C", "C", "C", "C", "C", "C", "C", "C", "Nb", "Nb", "Nb", "Nb", "Nb", "Nb", "Nb", "Nb", "Nb", "As", "As", "As", "As", "As", "Ga", "Ga", "Ga", "Ga", "Ga", "Ga", "As", "As", "As", "As", "As", "Ga", "Ga", "Ga", "Ga", "Ga", "As", "As", "As", "As", "As", "Ga", "Ga", "Ga", "Ga", "Ga", "As", "As", "As", "As", "As", "Ga", "Ga", "Ga", "Ga", "Ga", "As", "As", "As", "As", "As", "Ga", "Ga", "Ga", "Ga", "Ga", "As", "As", "As", "As", "As", "Ga", "Ga", "Ga", "Ga", "Ga", "As", "As", "As", "As", "As", "Ga", "Ga", "Ga", "Ga", "Ga", "As", "As", "As", "As", "As", "Ga", "Ga", "Ga", "Ga", "Ga", "As", "As", "As", "As", "As", "Nb", "Nb", "Nb", "Nb", "Nb", "Nb", "Nb", "Nb", "Nb", "C", "C", "C", "C", "C", "C", "C", "C", "C", "Nb", "Nb", "Nb", "Nb", "Nb", "Nb", "Nb", "Nb", "Nb", "Al", "Al", "Al", "Al", "Al", "Al", "Al", "Al", "Al", "Nb", "Nb", "Nb", "Nb", "Nb", "Nb", "Nb", "Nb", "Nb", "C", "C", "C", "C", "C", "C", "C", "C", "C", "Nb", "Nb", "Nb", "Nb", "Nb", "Nb", "Nb", "Nb", "Nb", "Al", "Al", "Al", "Al", "Al", "Al", "Al", "Al", "Al", "Nb", "Nb", "Nb", "Nb", "Nb", "Nb", "Nb", "Nb", "Nb", "C", "C", "C", "C", "C", "C", "C", "C", "C", "Nb", "Nb", "Nb", "Nb", "Nb", "Nb", "Nb", "Nb", "Nb", "Al", "Al", "Al", "Al", "Al", "Al", "Al", "Al", "Al"], "cartesian_positions_angstrom": [[-5.848, 4.286, -15.672], [-2.731, 5.115, -15.66], [-5.013, 7.406, -15.684], [0.36, 6.025, -15.608], [-8.127, 6.492, -15.614], [-7.26, 9.571, -15.626], [-0.562, 2.884, -15.617], [2.544, 3.803, -15.584], [-10.354, 8.683, -15.587], [-4.521, 5.627, -14.524], [-1.442, 6.492, -14.457], [-3.651, 8.733, -14.472], [-9.028, 10.021, -14.414], [-0.148, 1.105, -14.401], [-9.913, 6.89, -14.405], [-2.325, 3.35, -14.405], [0.773, 4.234, -14.387], [-6.776, 7.798, -14.429], [-3.229, 6.958, -13.387], [-7.691, 11.347, -13.239], [-4.115, 3.851, -13.261], [1.198, 2.416, -13.223], [-5.46, 9.149, -13.256], [-0.956, 4.696, -13.246], [-6.259, 6.02, -13.267], [-1.898, 1.622, -13.139], [-8.521, 8.209, -13.185], [-0.498, 2.956, -11.326], [-4.015, 5.693, -11.289], [-7.461, 9.578, -11.297], [-8.042, 6.213, -11.299], [-0.084, 6.218, -11.274], [2.592, 3.418, -11.107], [-10.378, 8.713, -11.128], [-5.993, 5.949, -9.932], [-2.081, 5.974, -9.82], [-2.144, 2.068, -9.775], [-5.785, 9.856, -9.605], [2.057, 3.923, -8.679], [-10.052, 8.082, -8.692], [-2.064, 8.002, -8.46], [-5.947, 7.839, -8.37], [-2.059, 4.037, -8.367], [-12.022, 8.021, -7.205], [-8.054, 8.063, -7.152], [0.038, 3.949, -7.136], [-4.072, 3.999, -7.027], [-3.985, 7.988, -6.967], [0.014, 1.966, -5.698], [-8.041, 6.054, -5.677], [-8.02, 10.052, -5.707], [0.01, 5.965, -5.681], [-4.01, 5.984, -5.607], [-6.015, 10.024, -4.253], [-2.005, 6.015, -4.253], [-6.015, 6.015, -4.253], [2.005, 2.005, -4.253], [-2.005, 2.005, -4.253], [-10.024, 8.019, -2.835], [-6.015, 4.01, -2.835], [-6.015, 8.019, -2.835], [2.005, 4.01, -2.835], [-2.005, 4.01, -2.835], [-4.01, 8.019, -1.418], [0.0, 4.01, -1.418], [-4.01, 4.01, -1.418], [-8.019, 8.019, -1.418], [0.0, 0.0, -1.418], [-8.019, 6.015, 0.0], [0.0, 6.015, 0.0], [-4.01, 6.015, 0.0], [-8.019, 10.024, 0.0], [0.0, 2.005, 0.0], [-2.005, 6.015, 1.418], [2.005, 2.005, 1.418], [-2.005, 2.005, 1.418], [-6.015, 6.015, 1.418], [-6.015, 10.024, 1.418], [-2.005, 8.019, 2.835], [2.005, 4.01, 2.835], [-2.005, 4.01, 2.835], [-6.015, 8.019, 2.835], [-10.024, 8.019, 2.835], [0.0, 4.01, 4.253], [-8.019, 8.019, 4.253], [0.0, 0.0, 4.253], [-4.01, 4.01, 4.253], [-4.01, 8.019, 4.253], [-0.008, 6.012, 5.664], [-8.048, 10.031, 5.679], [0.014, 1.998, 5.683], [-4.008, 6.015, 5.666], [-8.03, 6.02, 5.666], [-6.038, 10.05, 7.075], [-6.019, 6.035, 7.075], [-2.01, 2.0, 7.069], [-2.006, 5.995, 7.097], [-10.03, 10.017, 7.161], [-6.029, 4.02, 8.465], [-6.053, 8.055, 8.485], [-2.012, 3.977, 8.515], [1.956, 4.052, 8.536], [-10.008, 7.981, 8.576], [-4.043, 8.053, 9.856], [-8.059, 12.034, 9.932], [-4.039, 4.038, 9.903], [-0.043, 4.047, 9.983], [-7.983, 7.973, 10.018], [-3.961, 6.093, 11.295], [-0.434, 6.068, 11.347], [-7.457, 5.904, 11.366], [-8.196, 10.02, 11.339], [0.239, 2.034, 11.377], [-5.527, 5.476, 13.31], [-0.157, 4.136, 13.318], [-7.766, 7.736, 13.318], [-2.345, 6.27, 13.312], [-4.593, 8.543, 13.315], [-9.946, 9.899, 13.345], [-1.028, 0.979, 13.387], [-3.239, 3.191, 13.382], [-6.831, 10.748, 13.412], [-5.957, 7.213, 14.461], [-2.84, 8.093, 14.454], [-1.47, 2.743, 14.514], [-9.048, 6.3, 14.503], [-3.716, 4.959, 14.502], [1.622, 3.642, 14.519], [-11.309, 8.538, 14.519], [-0.562, 5.887, 14.555], [-8.14, 9.468, 14.578], [-5.068, 3.669, 15.698], [-4.156, 6.756, 15.691], [-6.352, 8.961, 15.734], [-7.276, 5.88, 15.684], [-1.911, 4.549, 15.715], [1.198, 5.417, 15.747], [-9.484, 8.123, 15.71], [-8.623, 11.223, 15.76], [0.299, 2.319, 15.719], [-5.48, 5.463, 17.904], [-2.366, 6.362, 17.898], [-7.699, 7.657, 17.908], [-4.538, 8.566, 17.908], [-9.944, 9.886, 17.92], [-6.78, 10.818, 17.91], [-0.132, 4.108, 17.915], [-0.998, 1.027, 17.932], [-3.251, 3.256, 17.901], [-4.163, 6.761, 20.089], [-5.059, 3.645, 20.084], [-6.388, 8.985, 20.078], [-7.282, 5.869, 20.091], [-8.616, 11.215, 20.077], [-9.506, 8.096, 20.092], [1.178, 5.43, 20.079], [0.295, 2.31, 20.096], [-1.942, 4.538, 20.084], [-5.94, 7.215, 21.294], [-2.823, 8.103, 21.298], [-8.164, 9.442, 21.292], [-9.059, 6.318, 21.295], [1.638, 3.654, 21.29], [-11.287, 8.547, 21.294], [-0.598, 5.878, 21.292], [-1.489, 2.76, 21.292], [-3.716, 4.984, 21.296], [-5.491, 5.439, 22.502], [-2.371, 6.329, 22.505], [-7.715, 7.668, 22.503], [-4.598, 8.557, 22.505], [-9.94, 9.894, 22.501], [-6.824, 10.782, 22.499], [-0.144, 4.104, 22.498], [-1.035, 0.981, 22.498], [-3.264, 3.21, 22.5], [-4.191, 6.745, 24.678], [-5.078, 3.627, 24.675], [-6.414, 8.974, 24.678], [-7.304, 5.856, 24.679], [-8.636, 11.198, 24.674], [-9.53, 8.079, 24.677], [1.159, 5.404, 24.672], [0.271, 2.287, 24.672], [-1.96, 4.512, 24.673], [-5.492, 5.437, 26.852], [-2.371, 6.325, 26.845], [-7.716, 7.669, 26.855], [-4.598, 8.561, 26.853], [-9.947, 9.893, 26.849], [-6.824, 10.787, 26.854], [-0.15, 4.098, 26.844], [-1.039, 0.984, 26.846], [-3.266, 3.205, 26.845], [-5.941, 7.218, 28.059], [-2.82, 8.102, 28.057], [-8.168, 9.443, 28.061], [-9.056, 6.327, 28.066], [1.624, 3.649, 28.052], [-11.288, 8.556, 28.058], [-0.6, 5.872, 28.053], [-1.494, 2.754, 28.053], [-3.714, 4.979, 28.053], [-4.16, 6.76, 29.253], [-5.055, 3.634, 29.263], [-6.392, 8.992, 29.272], [-7.277, 5.871, 29.271], [-8.626, 11.225, 29.252], [-9.511, 8.106, 29.275], [1.17, 5.421, 29.262], [0.279, 2.311, 29.263], [-1.944, 4.526, 29.263], [-5.426, 5.44, 31.432], [-2.361, 6.332, 31.445], [-7.667, 7.689, 31.43], [-4.543, 8.536, 31.425], [-9.939, 9.967, 31.425], [-6.853, 10.834, 31.421], [-0.139, 4.118, 31.46], [-1.041, 0.994, 31.439], [-3.241, 3.21, 31.458]]}}, {"contact_face": "(0001)", "contact_strains_percent": [1.5, -5.2], "area_angstrom2": 96.5, "formula": "C36Al24As54Ga48Nb73", "electron_barrier_eV": 0.69, "hole_barrier_eV": 0.54, "interface_energy_J_per_m2": 0.79, "rough_electron_barriers_at_the_semiconductors_upper_and_lower_faces_from_the_field_in_its_middle_eV": [0.76, 0.61], "k_mesh": [4, 4, 1], "largest_force_eV_per_angstrom": 0.045, "relaxation_settled": true, "thickest_mixed_layer_angstrom": 0.2, "contact_atoms": 133, "contact_atoms_over_3.6_angstrom_from_the_semiconductors": 100, "structure_from_the_learned_potential": {"lattice_angstrom": [[4.01, 8.019, 0.0], [-8.019, 8.019, 0.0], [-3.769, 0.426, 43.495]], "species": ["Nb", "Nb", "Nb", "Nb", "Nb", "Nb", "Nb", "Nb", "Nb", "Nb", "Nb", "Nb", "C", "C", "C", "C", "C", "C", "C", "C", "C", "C", "C", "C", "Nb", "Nb", "Nb", "Nb", "Nb", "Nb", "Nb", "Nb", "Nb", "Nb", "Nb", "Nb", "As", "As", "As", "As", "As", "As", "Ga", "Ga", "Ga", "Ga", "Ga", "Ga", "As", "As", "As", "As", "As", "As", "Ga", "Ga", "Ga", "Ga", "Ga", "Ga", "As", "As", "As", "As", "As", "As", "Ga", "Ga", "Ga", "Ga", "Ga", "Ga", "As", "As", "As", "As", "As", "As", "Ga", "Ga", "Ga", "Ga", "Ga", "Ga", "As", "As", "As", "As", "As", "As", "Ga", "Ga", "Ga", "Ga", "Ga", "Ga", "As", "As", "As", "As", "As", "As", "Ga", "Ga", "Ga", "Ga", "Ga", "Ga", "As", "As", "As", "As", "As", "As", "Ga", "Ga", "Ga", "Ga", "Ga", "Ga", "As", "As", "As", "As", "As", "As", "Ga", "Ga", "Ga", "Ga", "Ga", "Ga", "Nb", "As", "As", "As", "As", "As", "As", "Nb", "Nb", "Nb", "Nb", "Nb", "Nb", "Nb", "Nb", "Nb", "Nb", "Nb", "Nb", "C", "C", "C", "C", "C", "C", "C", "C", "C", "C", "C", "C", "Nb", "Nb", "Nb", "Nb", "Nb", "Nb", "Nb", "Nb", "Nb", "Nb", "Nb", "Nb", "Al", "Al", "Al", "Al", "Al", "Al", "Al", "Al", "Al", "Al", "Al", "Al", "Nb", "Nb", "Nb", "Nb", "Nb", "Nb", "Nb", "Nb", "Nb", "Nb", "Nb", "Nb", "C", "C", "C", "C", "C", "C", "C", "C", "C", "C", "C", "C", "Nb", "Nb", "Nb", "Nb", "Nb", "Nb", "Nb", "Nb", "Nb", "Nb", "Nb", "Nb", "Al", "Al", "Al", "Al", "Al", "Al", "Al", "Al", "Al", "Al", "Al", "Al"], "cartesian_positions_angstrom": [[-3.488, 11.723, -15.984], [1.524, 3.748, -15.981], [-1.477, 3.745, -15.962], [-6.152, 6.412, -15.964], [-0.473, 11.716, -15.958], [0.189, 1.057, -15.959], [2.87, 6.421, -15.944], [-3.149, 6.402, -15.937], [-0.141, 6.42, -15.93], [-4.829, 9.055, -15.937], [1.201, 9.059, -15.911], [-1.815, 9.054, -15.898], [-2.017, 12.57, -14.746], [-5.019, 12.652, -14.718], [-0.018, 4.673, -14.686], [-3.032, 4.609, -14.682], [-6.365, 9.972, -14.676], [-1.35, 1.964, -14.662], [-3.366, 9.973, -14.658], [-3.667, 15.338, -14.645], [-0.356, 9.969, -14.633], [-4.71, 7.295, -14.632], [1.34, 7.298, -14.608], [-1.692, 7.284, -14.598], [0.119, 2.897, -13.509], [-3.504, 13.512, -13.5], [-4.611, 5.486, -13.487], [-4.886, 10.895, -13.469], [1.093, 10.867, -13.434], [1.486, 5.533, -13.409], [-1.583, 5.522, -13.397], [-6.254, 8.247, -13.38], [-3.275, 8.184, -13.369], [2.874, 8.195, -13.366], [-0.196, 8.17, -13.338], [-1.907, 10.843, -13.319], [-4.612, 14.336, -11.46], [-3.513, 6.315, -11.427], [-0.038, 6.284, -11.364], [-3.919, 9.826, -11.349], [-0.057, 9.881, -11.324], [0.042, 1.73, -11.301], [-2.008, 13.123, -11.107], [1.996, 9.905, -9.901], [-5.97, 9.788, -9.804], [-1.989, 9.947, -9.773], [-1.878, 6.011, -9.709], [1.824, 6.004, -9.702], [-2.023, 12.135, -8.735], [-5.978, 7.697, -8.634], [-6.046, 11.919, -8.532], [-1.969, 3.923, -8.509], [1.978, 8.015, -8.366], [-1.997, 7.998, -8.346], [-0.036, 12.092, -7.184], [-3.996, 12.064, -7.167], [-7.89, 7.999, -7.134], [-4.125, 8.024, -7.09], [0.012, 3.954, -7.041], [-0.003, 8.052, -6.962], [0.008, 1.953, -5.662], [0.002, 5.989, -5.652], [-0.017, 10.105, -5.676], [-4.017, 6.018, -5.679], [-4.002, 10.052, -5.71], [-4.002, 14.03, -5.691], [-6.015, 6.015, -4.253], [-6.015, 10.024, -4.253], [2.005, 6.015, -4.253], [-2.005, 2.005, -4.253], [-2.005, 6.015, -4.253], [-2.005, 10.024, -4.253], [-6.015, 8.019, -2.835], [2.005, 4.01, -2.835], [2.005, 8.019, -2.835], [-2.005, 4.01, -2.835], [-2.005, 8.019, -2.835], [-2.005, 12.029, -2.835], [-4.01, 4.01, -1.418], [-4.01, 8.019, -1.418], [-4.01, 12.029, -1.418], [0.0, 0.0, -1.418], [0.0, 4.01, -1.418], [0.0, 8.019, -1.418], [-4.01, 6.015, 0.0], [-4.01, 10.024, 0.0], [-4.01, 14.034, 0.0], [0.0, 2.005, 0.0], [0.0, 6.015, 0.0], [0.0, 10.024, 0.0], [-2.005, 2.005, 1.418], [-2.005, 6.015, 1.418], [-2.005, 10.024, 1.418], [-6.015, 6.015, 1.418], [-6.015, 10.024, 1.418], [2.005, 6.015, 1.418], [-2.005, 4.01, 2.835], [-2.005, 8.019, 2.835], [-2.005, 12.029, 2.835], [-6.015, 8.019, 2.835], [2.005, 4.01, 2.835], [2.005, 8.019, 2.835], [0.0, 0.0, 4.253], [0.0, 4.01, 4.253], [0.0, 8.019, 4.253], [-4.01, 4.01, 4.253], [-4.01, 8.019, 4.253], [-4.01, 12.029, 4.253], [0.068, 1.994, 5.673], [0.028, 6.03, 5.701], [0.023, 10.016, 5.69], [-4.018, 6.006, 5.664], [-4.051, 10.013, 5.666], [-3.981, 14.058, 5.664], [-2.044, 9.982, 7.038], [-1.924, 2.037, 7.06], [-2.014, 5.984, 7.075], [2.071, 6.048, 7.112], [-5.998, 6.145, 7.121], [-5.985, 9.916, 7.212], [-2.107, 12.057, 8.361], [1.998, 4.034, 8.467], [-2.388, 7.972, 8.437], [-1.969, 3.968, 8.533], [2.132, 8.129, 8.591], [-6.441, 7.977, 8.651], [-0.141, 8.032, 9.333], [-0.137, 11.903, 9.674], [-4.042, 12.058, 9.857], [0.076, 4.116, 9.956], [-5.475, 7.829, 10.932], [2.562, 8.391, 11.062], [-2.182, 7.846, 11.102], [-0.6, 10.033, 11.196], [-3.992, 9.984, 11.214], [0.203, 6.251, 11.263], [0.581, 2.106, 11.278], [-4.063, 14.056, 11.292], [-3.448, 5.471, 11.341], [2.08, 6.784, 13.242], [-4.213, 12.136, 13.256], [0.686, 4.134, 13.272], [-1.147, 12.191, 13.281], [-5.62, 9.528, 13.293], [-2.531, 9.539, 13.349], [-2.887, 14.874, 13.385], [-2.263, 4.162, 13.388], [0.457, 9.488, 13.417], [-3.934, 6.889, 13.426], [-0.627, 1.476, 13.452], [-0.942, 6.822, 13.493], [2.233, 5.012, 14.504], [-2.77, 13.067, 14.517], [-4.126, 10.4, 14.6], [3.559, 7.69, 14.603], [-1.071, 10.43, 14.627], [0.881, 2.388, 14.619], [-3.778, 5.063, 14.632], [0.562, 7.708, 14.648], [-0.788, 5.022, 14.645], [-5.467, 7.775, 14.675], [-2.125, 2.389, 14.684], [-2.466, 7.764, 14.72], [-2.641, 11.325, 15.849], [-5.657, 11.309, 15.845], [-4.333, 13.947, 15.847], [0.72, 5.926, 15.874], [-5.344, 5.95, 15.889], [-7.014, 8.629, 15.901], [0.362, 11.312, 15.923], [-0.642, 3.275, 15.919], [-4.003, 8.667, 15.921], [2.027, 8.581, 15.927], [-0.974, 8.647, 15.939], [-2.326, 5.947, 15.948], [-2.531, 9.56, 18.176], [-0.831, 6.843, 18.177], [0.836, 4.175, 18.172], [-5.549, 9.549, 18.17], [-3.881, 6.863, 18.176], [-2.185, 4.178, 18.193], [-0.521, 1.501, 18.184], [-2.873, 14.866, 18.162], [-1.203, 12.21, 18.174], [0.494, 9.529, 18.188], [2.168, 6.825, 18.173], [-4.193, 12.195, 18.155], [-2.658, 11.305, 20.453], [-0.985, 8.629, 20.445], [0.69, 5.951, 20.454], [-5.661, 11.302, 20.452], [-3.995, 8.631, 20.443], [-2.322, 5.957, 20.446], [-0.648, 3.281, 20.452], [-7.001, 8.626, 20.448], [-5.333, 5.956, 20.45], [0.349, 11.303, 20.451], [2.023, 8.624, 20.45], [-4.325, 13.969, 20.452], [-4.121, 10.402, 21.72], [-2.451, 7.731, 21.713], [-0.779, 5.056, 21.719], [0.893, 2.381, 21.718], [-5.458, 7.729, 21.716], [-3.787, 5.059, 21.718], [-2.116, 2.382, 21.717], [3.565, 7.726, 21.719], [-2.784, 13.076, 21.724], [-1.114, 10.403, 21.718], [0.557, 7.728, 21.718], [2.229, 5.053, 21.725], [-2.578, 9.501, 22.981], [-0.908, 6.831, 22.981], [0.765, 4.153, 22.989], [-5.584, 9.499, 22.983], [-3.914, 6.833, 22.982], [-2.243, 4.158, 22.984], [-0.571, 1.48, 22.982], [-2.91, 14.849, 22.987], [-1.239, 12.177, 22.986], [0.43, 9.502, 22.981], [2.102, 6.828, 22.986], [-4.246, 12.173, 22.99], [-2.702, 11.259, 25.261], [-1.046, 8.609, 25.259], [0.629, 5.934, 25.255], [-5.709, 11.246, 25.261], [-4.05, 8.611, 25.271], [-2.378, 5.949, 25.26], [-0.708, 3.24, 25.252], [-7.047, 8.6, 25.27], [-5.38, 5.941, 25.264], [0.295, 11.278, 25.253], [1.972, 8.603, 25.256], [-4.374, 13.942, 25.262]]}, "structure_relaxed_in_r2scan": {"lattice_angstrom": [[4.01, 8.019, 0.0], [-8.019, 8.019, 0.0], [-3.744, 0.376, 43.424]], "species": ["Nb", "Nb", "Nb", "Nb", "Nb", "Nb", "Nb", "Nb", "Nb", "Nb", "Nb", "Nb", "C", "C", "C", "C", "C", "C", "C", "C", "C", "C", "C", "C", "Nb", "Nb", "Nb", "Nb", "Nb", "Nb", "Nb", "Nb", "Nb", "Nb", "Nb", "Nb", "As", "As", "As", "As", "As", "As", "Ga", "Ga", "Ga", "Ga", "Ga", "Ga", "As", "As", "As", "As", "As", "As", "Ga", "Ga", "Ga", "Ga", "Ga", "Ga", "As", "As", "As", "As", "As", "As", "Ga", "Ga", "Ga", "Ga", "Ga", "Ga", "As", "As", "As", "As", "As", "As", "Ga", "Ga", "Ga", "Ga", "Ga", "Ga", "As", "As", "As", "As", "As", "As", "Ga", "Ga", "Ga", "Ga", "Ga", "Ga", "As", "As", "As", "As", "As", "As", "Ga", "Ga", "Ga", "Ga", "Ga", "Ga", "As", "As", "As", "As", "As", "As", "Ga", "Ga", "Ga", "Ga", "Ga", "Ga", "As", "As", "As", "As", "As", "As", "Ga", "Ga", "Ga", "Ga", "Ga", "Ga", "Nb", "As", "As", "As", "As", "As", "As", "Nb", "Nb", "Nb", "Nb", "Nb", "Nb", "Nb", "Nb", "Nb", "Nb", "Nb", "Nb", "C", "C", "C", "C", "C", "C", "C", "C", "C", "C", "C", "C", "Nb", "Nb", "Nb", "Nb", "Nb", "Nb", "Nb", "Nb", "Nb", "Nb", "Nb", "Nb", "Al", "Al", "Al", "Al", "Al", "Al", "Al", "Al", "Al", "Al", "Al", "Al", "Nb", "Nb", "Nb", "Nb", "Nb", "Nb", "Nb", "Nb", "Nb", "Nb", "Nb", "Nb", "C", "C", "C", "C", "C", "C", "C", "C", "C", "C", "C", "C", "Nb", "Nb", "Nb", "Nb", "Nb", "Nb", "Nb", "Nb", "Nb", "Nb", "Nb", "Nb", "Al", "Al", "Al", "Al", "Al", "Al", "Al", "Al", "Al", "Al", "Al", "Al"], "cartesian_positions_angstrom": [[-3.478, 11.748, -15.971], [1.539, 3.768, -15.951], [-1.486, 3.784, -15.93], [-6.144, 6.423, -15.953], [-0.487, 11.734, -15.929], [0.192, 1.089, -15.934], [2.883, 6.435, -15.934], [-3.155, 6.419, -15.922], [-0.141, 6.446, -15.917], [-4.826, 9.092, -15.919], [1.212, 9.092, -15.899], [-1.814, 9.079, -15.887], [-2.024, 12.609, -14.7], [-5.01, 12.686, -14.704], [-0.021, 4.701, -14.682], [-3.041, 4.644, -14.662], [-6.365, 10.011, -14.655], [-1.347, 2.008, -14.653], [-3.369, 10.022, -14.648], [-3.672, 15.361, -14.66], [-0.352, 10.0, -14.632], [-4.714, 7.318, -14.636], [1.342, 7.333, -14.612], [-1.689, 7.318, -14.602], [0.104, 2.935, -13.489], [-3.518, 13.557, -13.475], [-4.626, 5.518, -13.455], [-4.879, 10.939, -13.45], [1.079, 10.908, -13.417], [1.474, 5.578, -13.416], [-1.596, 5.57, -13.383], [-6.254, 8.296, -13.372], [-3.293, 8.23, -13.397], [2.887, 8.236, -13.379], [-0.192, 8.21, -13.374], [-1.897, 10.879, -13.251], [-4.667, 14.391, -11.453], [-3.46, 6.365, -11.429], [-0.038, 6.293, -11.36], [-3.918, 9.832, -11.323], [-0.06, 9.872, -11.288], [0.054, 1.711, -11.289], [-2.014, 13.044, -11.121], [2.022, 9.916, -9.909], [-5.98, 9.771, -9.814], [-1.984, 9.936, -9.77], [-1.854, 5.994, -9.696], [1.79, 6.007, -9.678], [-2.025, 12.123, -8.722], [-5.973, 7.688, -8.618], [-6.049, 11.91, -8.525], [-1.974, 3.918, -8.484], [1.973, 8.024, -8.355], [-1.996, 7.986, -8.336], [-0.046, 12.087, -7.167], [-3.996, 12.06, -7.158], [-7.892, 7.993, -7.13], [-4.123, 8.014, -7.077], [0.014, 3.948, -7.033], [-0.006, 8.052, -6.951], [0.006, 1.95, -5.655], [0.002, 5.987, -5.648], [-0.017, 10.103, -5.663], [-4.012, 6.016, -5.666], [-4.0, 10.049, -5.701], [-4.007, 14.029, -5.684], [-6.015, 6.015, -4.253], [-6.015, 10.024, -4.253], [2.005, 6.015, -4.253], [-2.005, 2.005, -4.253], [-2.005, 6.015, -4.253], [-2.005, 10.024, -4.253], [-6.015, 8.019, -2.835], [2.005, 4.01, -2.835], [2.005, 8.019, -2.835], [-2.005, 4.01, -2.835], [-2.005, 8.019, -2.835], [-2.005, 12.029, -2.835], [-4.01, 4.01, -1.418], [-4.01, 8.019, -1.418], [-4.01, 12.029, -1.418], [0.0, 0.0, -1.418], [0.0, 4.01, -1.418], [0.0, 8.019, -1.418], [-4.01, 6.015, 0.0], [-4.01, 10.024, 0.0], [-4.01, 14.034, 0.0], [0.0, 2.005, 0.0], [0.0, 6.015, 0.0], [0.0, 10.024, 0.0], [-2.005, 2.005, 1.418], [-2.005, 6.015, 1.418], [-2.005, 10.024, 1.418], [-6.015, 6.015, 1.418], [-6.015, 10.024, 1.418], [2.005, 6.015, 1.418], [-2.005, 4.01, 2.835], [-2.005, 8.019, 2.835], [-2.005, 12.029, 2.835], [-6.015, 8.019, 2.835], [2.005, 4.01, 2.835], [2.005, 8.019, 2.835], [0.0, 0.0, 4.253], [0.0, 4.01, 4.253], [0.0, 8.019, 4.253], [-4.01, 4.01, 4.253], [-4.01, 8.019, 4.253], [-4.01, 12.029, 4.253], [0.054, 1.995, 5.666], [0.032, 6.032, 5.696], [0.008, 10.022, 5.683], [-4.027, 6.002, 5.65], [-4.054, 10.02, 5.656], [-3.987, 14.06, 5.662], [-2.054, 9.964, 7.041], [-1.946, 2.016, 7.05], [-2.019, 6.001, 7.047], [2.067, 6.051, 7.12], [-6.009, 6.134, 7.117], [-6.002, 9.915, 7.192], [-2.087, 12.051, 8.36], [2.021, 4.026, 8.458], [-2.516, 7.96, 8.411], [-1.952, 3.981, 8.483], [2.06, 8.146, 8.638], [-6.541, 7.982, 8.603], [-0.253, 8.022, 9.212], [-0.093, 11.923, 9.672], [-4.015, 12.021, 9.865], [0.08, 4.145, 9.926], [-5.785, 7.872, 10.942], [2.235, 8.652, 11.142], [-2.118, 7.84, 11.131], [-0.562, 10.015, 11.142], [-3.953, 9.945, 11.211], [0.201, 6.258, 11.264], [0.591, 2.17, 11.286], [-4.146, 14.008, 11.308], [-3.356, 5.463, 11.338], [2.121, 6.766, 13.253], [-4.176, 12.111, 13.285], [0.744, 4.099, 13.308], [-1.116, 12.143, 13.291], [-5.58, 9.494, 13.269], [-2.519, 9.485, 13.364], [-2.84, 14.852, 13.384], [-2.23, 4.132, 13.432], [0.5, 9.474, 13.379], [-3.871, 6.839, 13.444], [-0.599, 1.473, 13.445], [-0.928, 6.808, 13.509], [2.264, 5.004, 14.519], [-2.732, 13.052, 14.531], [-4.1, 10.38, 14.602], [3.599, 7.683, 14.586], [-1.059, 10.408, 14.628], [0.916, 2.376, 14.622], [-3.748, 5.04, 14.651], [0.584, 7.711, 14.628], [-0.76, 5.022, 14.657], [-5.42, 7.752, 14.654], [-2.097, 2.368, 14.686], [-2.442, 7.749, 14.724], [-2.618, 11.314, 15.846], [-5.635, 11.305, 15.851], [-4.304, 13.949, 15.842], [0.745, 5.932, 15.87], [-5.326, 5.945, 15.889], [-6.98, 8.622, 15.889], [0.39, 11.292, 15.926], [-0.622, 3.266, 15.921], [-3.981, 8.66, 15.93], [2.054, 8.578, 15.906], [-0.95, 8.643, 15.94], [-2.311, 5.952, 15.963], [-2.453, 9.575, 18.169], [-0.745, 6.853, 18.166], [0.907, 4.196, 18.161], [-5.483, 9.562, 18.161], [-3.805, 6.874, 18.172], [-2.115, 4.182, 18.177], [-0.449, 1.501, 18.171], [-2.795, 14.872, 18.152], [-1.129, 12.223, 18.166], [0.578, 9.536, 18.173], [2.247, 6.834, 18.159], [-4.11, 12.197, 18.145], [-2.636, 11.305, 20.434], [-0.965, 8.628, 20.423], [0.711, 5.949, 20.432], [-5.643, 11.302, 20.434], [-3.978, 8.631, 20.42], [-2.303, 5.955, 20.422], [-0.63, 3.281, 20.427], [-6.982, 8.625, 20.424], [-5.314, 5.957, 20.428], [0.37, 11.303, 20.426], [2.045, 8.623, 20.427], [-4.304, 13.968, 20.429], [-4.093, 10.386, 21.697], [-2.424, 7.714, 21.686], [-0.75, 5.038, 21.697], [0.92, 2.364, 21.695], [-5.43, 7.712, 21.692], [-3.757, 5.042, 21.695], [-2.087, 2.365, 21.694], [3.593, 7.708, 21.695], [-2.756, 13.059, 21.703], [-1.085, 10.386, 21.696], [0.585, 7.712, 21.694], [2.258, 5.037, 21.704], [-2.54, 9.468, 22.958], [-0.872, 6.8, 22.958], [0.803, 4.12, 22.971], [-5.549, 9.466, 22.956], [-3.879, 6.801, 22.962], [-2.207, 4.124, 22.964], [-0.537, 1.446, 22.962], [-2.875, 14.816, 22.966], [-1.202, 12.144, 22.968], [0.467, 9.47, 22.965], [2.138, 6.796, 22.965], [-4.209, 12.14, 22.971], [-2.716, 11.221, 25.23], [-1.067, 8.565, 25.223], [0.604, 5.892, 25.218], [-5.729, 11.196, 25.224], [-4.074, 8.575, 25.235], [-2.397, 5.905, 25.223], [-0.728, 3.189, 25.221], [-7.07, 8.556, 25.232], [-5.408, 5.904, 25.228], [0.278, 11.239, 25.227], [1.95, 8.554, 25.223], [-4.402, 13.899, 25.227]]}}], "notes_on_the_results": {"notes": ["in cells 1 and 2 the two interfaces together are rich in the semiconductor's anions, as the search could choose among a face's endings and add atoms; a real contact with fewer to draw on could have another barrier", "the search could add or remove atoms at the chemical potentials given, as if from a reservoir, and the interface energy includes what that gained; had the two crystals been their only source, with pure elements left over, the same cells would give 1.67 J/m², or less if those elements reacted in turn", "the calculated gap is 0.2 to 0.4 eV narrower than the measured one"]}, "run_times": ["structure search with the learned potential PET-MAD, 2 runs (221 to 235 atoms): 695 to 838 s each on 16 vCPUs (Intel Xeon).", "r²SCAN relaxation in our DFT code, 2 runs (221 to 235 atoms): 129 to 652 s each on 60 vCPUs (AMD EPYC, Intel Xeon).", "r²SCAN single point in our DFT code (221 atoms): 794 s on 60 vCPUs (AMD EPYC).", "r²SCAN single point in our DFT code (235 atoms): 376 s on 60 vCPUs (Intel Xeon)."]}